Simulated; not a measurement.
{"formula": "BaBPO5", "space_group": "P3_121", "property": "Pockels effect", "method": {"name": "r²SCAN perturbation theory for χ⁽²⁾, the Raman tensors, the Born charges and the vibrations at Γ, in a clamped cell at 0 K and at low optical frequency", "program": "The DFT code, with our own scripts for combining those by Veithen, Gonze and Ghosez's formula", "known_error": "In our tests on ten bulk crystals with gaps over 1.5 eV in r²SCAN, a main entry was typically 16% from the measured one and 0.6 to 1.3 times it, but three or four times off against films of AlN and GaN, and other entries were rougher."}, "notes": ["r is in Voigt's notation, with x along a and z along c. Symmetry gives the entries that aren't listed, and all change sign in the inverted crystal.", "Each largest value is over all polarisations of the light and directions of the field. The field's sense, which isn't given, is the one that makes r positive, and its parts' signs follow that.", "A field E changes the refractive index n by −n³rE/2.", "A direction in square brackets is a lattice vector's.", "The remaining notes are on the crystal's structure and ground state.", "The gap in r²SCAN is typically 20 to 30% too narrow, by our tests."], "structure": {"cell": {"a": 7.136, "c": 6.996}, "sites": [["Ba", "3a", 0.3939, 0, "1/3"], ["B", "3a", 0.9068, 0, "1/3"], ["P", "3b", 0.389, 0, "5/6"], ["O", "3b", 0.9596, 0, "5/6"], ["O", "6c", 0.1391, 0.3216, 0.0368], ["O", "6c", 0.1432, 0.5702, 0.2994]], "relaxed_in": "r²SCAN", "starting_structure": "a calculated one from the Materials Project"}, "values": {"largest_r_pm_per_V": 0.47, "largest_n3r_pm_per_V": 2.17, "largest_n3r_over_the_permittivity_along_the_field_pm_per_V": 0.28, "of_the_largest_r": {"light_polarised": "along [1 −1 1]", "field": "along [110]", "electrons_part_pm_per_V": 0.0, "ions_part_pm_per_V": 0.48, "clamped_permittivity_along_the_field": 7.8, "vibrations_that_give_most": [{"frequency_cm-1": 129, "part_pm_per_V": 0.22, "kinetic_energy": "46% on O and 41% on Ba"}, {"frequency_cm-1": 116, "part_pm_per_V": 0.19, "kinetic_energy": "63% on O and 31% on Ba"}]}, "r_pm_per_V": {"r11": 0.31, "r41": -0.28}, "electrons_parts_pm_per_V": {"r11": -0.01, "r41": 0.0}, "ions_parts_pm_per_V": {"r11": 0.32, "r41": -0.28}, "refractive_indices_for_light_polarised": {"across c": 1.653, "along c": 1.682}}, "ground_state": {"method": "r²SCAN", "program": "dft", "energy_above_hull_meV_per_atom": 0, "magnetic_order": "none"}, "notes_on_the_results": {"notes": ["The electrons' response keeps r²SCAN's own gap, which is about 6.4 eV on its k-mesh, though a mesh can miss the band edges. The cell is clamped, as above its acoustic resonances, so the part that a piezoelectric strain adds is left out.", "The product n³r is largest for about the same light and field as r.", "The ratio of n³r to the clamped permittivity along the field is largest for about the same light and field as r."]}, "run_times": {"this_property": ["r²SCAN DFPT Raman tensors and χ⁽²⁾ with their ground state (24 atoms, 3×3×3 k-mesh, further k-points of its own for the field's response): 43 s on 16 vCPUs (AMD EPYC).", "r²SCAN DFPT Γ-point phonons, permittivity and Born charges with their ground state (24 atoms, 48 k-points, further k-points of its own for the field's response): 60 s on 16 vCPUs (AMD EPYC).", "Together these used 27 vCPU-minutes."]}}